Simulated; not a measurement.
{"formula": "Sr2MgAu3Ge4", "space_group": "P-4m2", "property": "Bader charges", "method": {"name": "r²SCAN, with Bader's analysis of the density", "program": "our DFT code", "known_error": "In our tests on over 100 crystals, our DFT code's and VASP's mean charges of an element differed by 0.01 e in the median, and by about 0.3 e at most, in perchlorates, where our DFT code's match a calculation with all the electrons."}, "notes": ["Sites are numbered by element in the order of the structure's list, and are given only where an element's atoms differ by 0.05 e or more.", "A Bader charge is not an oxidation state: in a salt it's usually smaller, and in an alloy it also counts how the atoms share the space.", "Our own script averages the atoms' charges, and gives any maximum of the density on a bond between two like atoms of a non-metal or metalloid to those atoms.", "Electrons between the atoms, as in an electride, count as an atom's unless the density has a maximum there.", "The values leave out spin–orbit coupling."], "structure": {"cell": {"a": 4.414, "c": 11.154}, "sites": [["Sr", "2g", 0, 0.5, 0.254], ["Mg", "1a", 0, 0, 0], ["Au", "1b", 0.5, 0.5, 0], ["Au", "2g", 0, 0.5, 0.6306], ["Ge", "1c", 0.5, 0.5, 0.5], ["Ge", "1d", 0, 0, 0.5], ["Ge", "2g", 0, 0.5, 0.8591]], "relaxed_in": "r²SCAN", "starting_structure": "a calculated one from the Alexandria database"}, "values": {"mean_charges_e": {"Sr": 1.43, "Mg": 1.55, "Au": -1.01, "Ge": -0.34}, "charges_of_unlike_sites_e": {"Au1": -1.07, "Au2": -0.98, "Ge1": 0.14, "Ge2": 0.15, "Ge3": -0.84}, "mean_basin_volumes_Å3": {"Sr": 19.0, "Mg": 6.7, "Au": 27.0, "Ge": 22.9}}, "ground_state": {"method": "r²SCAN", "program": "our DFT code", "energy_above_hull_meV_per_atom": 40, "magnetic_order": "none"}, "run_times": {"this_property": ["Our DFT code, r²SCAN single point with Bader charges (10 atoms, 384 k-points): 30 s on 4 vCPUs (AMD EPYC)."]}}